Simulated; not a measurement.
{"formula": "NiPtSi2", "space_group": "P2_1/m", "property": "Bader charges", "method": {"name": "r²SCAN, with Bader's analysis of the density", "program": "our DFT code", "known_error": "In our tests on over 100 crystals, our DFT code's and VASP's mean charges of an element differed by 0.01 e in the median, and by about 0.3 e at most, in perchlorates, where our DFT code's match a calculation with all the electrons."}, "notes": ["Sites are numbered by element in the order of the structure's list, and are given only where an element's atoms differ by 0.05 e or more.", "A Bader charge is not an oxidation state: in a salt it's usually smaller, and in an alloy it also counts how the atoms share the space.", "Our own script averages the atoms' charges, and gives any maximum of the density on a bond between two like atoms of a non-metal or metalloid to those atoms.", "Electrons between the atoms, as in an electride, count as an atom's unless the density has a maximum there.", "The values leave out spin–orbit coupling."], "structure": {"cell": {"a": 5.298, "b": 3.489, "c": 5.858, "beta": 90.32}, "sites": [["Ni", "2e", 0.0045, 0.25, 0.3078], ["Pt", "2e", 0.5011, 0.25, 0.1994], ["Si", "2e", 0.1608, 0.25, 0.918], ["Si", "2e", 0.7023, 0.25, 0.5812]], "relaxed_in": "r²SCAN", "starting_structure": "an ordered model of a disordered alloy, made by putting other elements into a structure from the Materials Project or the Crystallography Open Database and relaxing it with the learned potential PET-OMat"}, "values": {"mean_charges_e": {"Ni": -0.31, "Pt": -1.35, "Si": 0.83}, "charges_of_unlike_sites_e": {"Si1": 0.63, "Si2": 1.02}, "mean_basin_volumes_Å3": {"Ni": 11.9, "Pt": 19.8, "Si": 11.2}}, "ground_state": {"method": "r²SCAN", "program": "our DFT code", "energy_above_hull_meV_per_atom": 0, "magnetic_order": "none"}, "run_times": {"this_property": ["Our DFT code, r²SCAN single point with Bader charges (8 atoms, 784 k-points): 12 s on 16 vCPUs (AMD EPYC)."]}}